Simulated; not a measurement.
{"formula": "Ni8Pt2Ge", "space_group": "C2/m", "property": "magnetocrystalline anisotropy and orbital moments", "method": {"name": "r²SCAN with spin–orbit coupling, in the projected form, by second variation, summed by tetrahedra, without the spins' canting", "program": "dft", "known_error": "On 20 ferromagnetic metals in our tests, given their measured structures and orders, it had the measured easy direction for 16 and the anisotropy constant within a factor of two for 10, but another order can reverse its sign. r²SCAN has no unique form for spins that can tilt. On 60 random magnets with small cells, in the DFT code but with smearing, older PAW data and coarser k-meshes, the spin–orbit part in its multicollinear form, which we trust less, differed from the projected form's by a median of 21%, and had the other sign for 6."}, "notes": ["The anisotropy field is 2K/M, the magnetic hardness is √(K/μ₀M²), and the bound on the energy product is for a coercivity as large as that field.", "With so heavy an element, second variation can be a third off a self-consistent result.", "The anisotropy is for 0 K, and includes the dipolar energy. We haven't tested the orbital moments against measurements.", "An element's sites are numbered as they come in the structure.", "The remaining notes are on the crystal's structure and ground state.", "r²SCAN can give a metal moments that are too large, or that the real one lacks, and can choose the wrong order."], "structure": {"cell": {"a": 12.922, "b": 3.627, "c": 5.713, "beta": 106.16}, "sites": [["Ni", "4i", 0.0861, 0, 0.4453], ["Ni", "4i", 0.176, 0, 0.9099], ["Ni", "4i", 0.3675, 0, 0.8268], ["Ni", "4i", 0.4585, 0, 0.2749], ["Pt", "4i", 0.2779, 0, 0.355], ["Ge", "2a", 0, 0, 0]], "relaxed_in": "r²SCAN", "starting_structure": "a calculated one from the Alexandria database"}, "values": {"anisotropy_constant_MJ_per_m3": 3.13, "anisotropy_energy_meV_per_magnetic_atom": 0.31, "easy_axis": "[101]", "hard_axis": "b", "direction_is_clear_of_the_k_point_error": true, "anisotropy_field_T": 17, "magnetic_hardness_parameter": 4.38, "bound_on_the_energy_product_kJ_per_m3": 41, "spin_magnetisation_T": 0.45, "orbital_moments_μB": {"spins along [101]": {"Ni1": 0.039, "Ni2": 0.017, "Ni3": 0.03, "Ni4": 0.035, "Pt": 0.073}, "spins along [−0.08 0 1]": {"Ni1": 0.022, "Ni2": 0.027, "Ni3": 0.021, "Ni4": 0.03, "Pt": 0.084}}}, "ground_state": {"method": "r²SCAN", "program": "dft", "energy_above_hull_meV_per_atom": 39, "magnetic_order": "ferromagnetic"}, "notes_on_the_results": {"notes": ["Spin–orbit coupling is added to the collinear state by second variation. In r²SCAN the spin moments within atomic spheres are Ni1 0.66, Ni2 0.66, Ni3 0.52, Ni4 0.63, Pt 0.28 μB.", "The easiest direction is [101]. Spins along [−0.08 0 1] cost 0.314 meV per magnetic atom more, and along b, the hardest, 0.442. The barrier between the first two is K = 3.13 MJ/m³, to within about 0.13 from the k-points and how they are summed.", "In meV per magnetic atom, the energy along [−0.08 0 1] less that along [101] is made of +0.289 from spin–orbit coupling in second variation with smearing, +0.025 from removing the smearing and +0.000 from the dipolar fields between the atoms (without a sample's shape). Half the change in each element's spin–orbit energy is Ni +0.025, Pt +0.238, Ge +0.003. That splits what two elements cause together equally between them, and would add up to the first part if second order were exact.", "Orbital moments are means over a site's atoms, projected on orthogonalised (Löwdin) atomic orbitals, in second variation, and positive where parallel to the atom's spin.", "The dipolar part is summed over the spin density of the run without spin–orbit coupling. It leaves out each atom's field on itself, taking an atom to be all the points that lie nearest to it.", "In its projected form, r²SCAN sees the spin density only along the direction that is being tested, so a tilt of the spins away from that direction has no exchange field. Symmetry lets the spins cant when they lie along some of these directions. The projected form leaves out the energy of that canting, which can exceed the whole anisotropy, and reverse its sign.", "The finest k-mesh has 2,688 points. The directions' energies are summed on it by tetrahedra, which have no smearing but converge more slowly with the k-mesh. The density, the spin and orbital moments and the elements' shares have a Gaussian smearing of 0.1 eV. The PAW data and the cutoff, of 627 eV, are the defaults of the DFT code."]}, "run_times": {"this_property": ["r²SCAN single point (11 atoms, 336 k-points, spin-polarised): 46 s on 8 vCPUs (Intel Xeon).", "NumPy and SciPy, dipolar sum over the spin density: 5 s on 8 vCPUs (Intel Xeon).", "r²SCAN single point with force-theorem magnetic anisotropy, continued from the converged state (11 atoms, 336 k-points, 2,688-point k-mesh for the non-self-consistent bands, spin-polarised): 14 min on 8 vCPUs (Intel Xeon).", "Together these used 1.9 vCPU-hours."]}}